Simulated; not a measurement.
{"formula": "C12H16AgBF4N4O2", "space_group": "P-4", "property": "piezoelectric response", "method": {"name": "r²SCAN+rVV10, from the Berry phases and stresses of strained cells, the Born charges and the vibrations at Γ, at 0 K, with the response to a field in r²SCAN", "program": "dft", "known_error": "In our tests of r²SCAN on three crystals like wurtzite, d₃₃ was 2 to 20% from the measured one, and a soft crystal's coefficients, or those whose electrons' and atoms' parts largely cancel, can be much further off."}, "notes": ["The H nuclei's zero-point motion is left out, and can change the response greatly where a hydrogen bond is short or a group of atoms turns easily.", "The coefficients are the independent ones of one domain, in Voigt's notation, with x along a and y in the plane of a and b. e is for a held strain, and d for a free crystal. Both change sign in the inverted crystal.", "The remaining notes are on the crystal's structure and ground state.", "r²SCAN+rVV10 puts Cu's and Ag's filled d levels too high, so such a compound's gap is typically 0.6 to 1.1 eV too narrow, and can close."], "caution": "Some of these results are doubtful; see the notes after them.", "values": {"largest_longitudinal_e_C_per_m2": 0.05, "largest_longitudinal_d_pC_per_N": null, "largest_shear_d_pC_per_N": null, "size_of_hydrostatic_d_pC_per_N": 0.0, "largest_longitudinal_g_mV_m_per_N": null, "largest_thickness_coupling_k2_percent": 0.3, "largest_shear_thickness_coupling_k2_percent": null, "largest_clamped_film_e31f_C_per_m2": 0.07, "largest_harvesting_figure_GPa": 0.15, "e_C_per_m2": {"e14": -0.04, "e15": 0.04, "e31": 0.05, "e36": 0.01}, "d_pC_per_N": null, "elastic_constants_GPa": {"C11": 19.8, "C12": 11.4, "C13": 14.1, "C33": 19.3, "C44": 10.0, "C66": 6.1, "C16": 1.1}}, "structure": {"cell": {"a": 8.59, "c": 5.483}, "sites": [["Ag", "1a", 0, 0, 0], ["B", "1c", 0.5, 0.5, 0], ["C", "4h", 0.0979, 0.4077, 0.2218], ["C", "4h", 0.156, 0.2407, 0.5767], ["C", "4h", 0.2219, 0.3311, 0.3795], ["O", "2g", 0, 0.5, 0.3713], ["N", "4h", 0.1022, 0.1702, 0.7341], ["H", "4h", 0.0283, 0.3199, 0.1266], ["H", "4h", 0.1576, 0.4794, 0.0858], ["H", "4h", 0.2985, 0.4187, 0.4598], ["H", "4h", 0.2938, 0.2546, 0.2664], ["F", "4h", 0.3936, 0.4198, 0.8524]], "relaxed_in": "r²SCAN+rVV10", "starting_structure": "a measured one from the Crystallography Open Database"}, "ground_state": {"method": "r²SCAN+rVV10", "program": "dft", "energy_above_hull_meV_per_atom": 293, "magnetic_order": "none"}, "notes_on_the_results": {"notes": ["Strain coefficients, for a free crystal, as calculated but too unsure to count: d₁₄ = −3.7, d₁₅ = 4.0, d₃₁ = 5.6 and d₃₆ = −0.6 pC/N.", "The longitudinal e is largest in size along (x, y, z) = (0.19, 0.79, 0.58), at −0.05 C/m². Of that, +0.06 comes from the electrons with the atoms held, and −0.11 from the atoms' shifts, to which the vibration at 40 cm⁻¹ (39% Ag, 25% C and 20% F, by kinetic energy) gives −0.06.", "A plate's most nearly longitudinal thickness vibration has a coupling k² of up to 0.3%, with the plate's normal along (x, y, z) = (0.21, 0.83, 0.51). Along it, the static permittivity with the cell held is 3.9, and the stiffness against stretching is 25 GPa. A shear thickness vibration's k² is too unsure to count as a result, since a small error in the forces would change it by more than a quarter.", "In a film that its substrate holds in the plane, the transverse coefficient e₃₁,f, which is the charge on its faces for a stretch in the plane, is up to 0.07 C/m² in size, with the film's normal along (x, y, z) = (0.11, 0.80, 0.59). With that normal, e₃₁,f is +0.07 C/m² for a stretch along (x, y, z) = (0.78, 0.30, −0.55), against +0.03 for one across that. Of the +0.07, −0.06 comes from the electrons with the atoms held, and +0.13 from the atoms' shifts, to which the vibration at 40 cm⁻¹ (39% Ag, 25% C and 20% F, by kinetic energy) gives +0.07. The harvesting figure e₃₁,f²/ε is up to 0.15 GPa, with the normal along (x, y, z) = (0.12, 0.79, 0.60), where the film's relative permittivity is 3.8.", "The strain coefficients d are too unsure to count one by one, since together they would change by more than a quarter with C₁₁, C₂₂, … C₆₆ each 1 GPa stiffer and the vibrations stiffer by their likely error. Most of that change comes from the vibrations, the lowest of which is at 40 cm⁻¹. So stiffened, the largest longitudinal d would be 2.3 pC/N, a plate's largest voltage coefficient g would be 72.7 mV m/N and the largest shear coefficient would be 6.7 pC/N. The crystal isn't polar, so an equal pressure on all sides gives no polarisation.", "No total e here reaches 0.1 C/m², and two programs' values can differ by 0.02 C/m², so e and the figures that follow from it are rough.", "Those oversensitive figures came out as follows: the shear k² 1.0%, the largest longitudinal d 4.0 pC/N, a plate's largest g 116.6 mV m/N and the largest shear coefficient 11.2 pC/N.", "The remaining notes are on the crystal's structure and ground state.", "Its volume ends 12% smaller than in the measured structure from which it began. The calculation leaves out thermal and zero-point expansion."]}, "run_times": {"this_property": ["r²SCAN+rVV10 finite-difference Γ-point phonons with their ground state (40 atoms, 24 k-points): 3.8 min on 16 vCPUs (AMD EPYC).", "r²SCAN DFPT permittivity and Born charges with their ground state (40 atoms, 24 k-points, further k-points of its own for the field's response): 13 s on 16 vCPUs (AMD EPYC).", "r²SCAN+rVV10 single point with Berry-phase polarisation, 5 runs (40 atoms, 45 k-points): 8 to 29 s each on 16 vCPUs (Intel Xeon), summing to 86 s.", "Together these used 86 vCPU-minutes."]}}